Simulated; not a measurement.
{"guest": "Zn", "face": "Mo(110)", "about": "Zn in place of Mo, from the face inwards. That bears on whether it gathers at the face of a growing film of Mo, or is buried in it. The face was cut from the crystal with a = 3.15 Å.", "method": "Plane-wave PAW DFT in VASP 6.6.1, with its usual datasets at 450 eV. rev-vdW-DF2 made the structures, from the proposals of the learned potential PET-MAD. RPBE, BEEF-vdW and r²SCAN+rVV10 are single points on those, with all lengths scaled to each one's own lattice. The face is an ideal one, in a small cell with no other defect, and energies are electronic unless they say otherwise. The slab is Mo48, 11.1 Å thick with its lowest 16 atoms held, in a cell of 0.56 nm² by 24.6 Å. Its k-mesh is 3×3 for structures and 5×5 for energies, which are extrapolated from a Gaussian smearing of 0.2 eV, and have a dipole correction. The slab's runs have no spin, and each state was tested for a magnet from one start in rev-vdW-DF2. Against rev-vdW-DF2's, lengths are +0.9% in RPBE, +0.6% in BEEF-vdW, +0.0% in r²SCAN+rVV10. The guest is counted from solid Zn, and the atom that it replaces from solid Mo.", "search": "One Mo atom was replaced in each of 3 of its planes. At each site, PET-MAD relaxed 32 starts up to 1.5 Å off the site, and DFT the lowest one or two that stayed within 2.4 Å of it and left the other atoms on theirs. Any structure in which whole planes of the film had slid was set aside, even if lower, since these values are for the unfaulted film. The guest may be lower between the atoms, on top of the face, or where a neighbour has filled the site, none of which is sought here, and nor is any barrier.", "known_errors": ["Our check against measurements, mostly quoted ones, had only lone atoms in pure metals, with no halogen and only two on a lattice site. It added the interstitials' zero-point energies. For the deepest H's energy against the enthalpy of solution in the bulk, in 14 cases (H), rev-vdW-DF2 was off by a mean 0.11 eV (24% of their mean size), and by 21% in the changes between them, which met our mark. The first figure is 42% in RPBE, 52% in BEEF-vdW and 23% in r²SCAN+rVV10. For the face's state against the deepest, beside the enthalpy of segregation, in 15 cases (C, S, Si and H), rev-vdW-DF2 was off by a mean 0.29 eV (23% of their mean size), and by 56% in the changes between them, which missed our mark. The first figure is 25% in RPBE, 25% in BEEF-vdW and 30% in r²SCAN+rVV10. Those on a lattice site were off by 0.70 eV (50%) and 0.75 eV (79%), against measurements that we had marked beforehand as weak.", "In random samples, the differences between a case's states and tops moved by a mean 0.01 eV (1% of their mean size) and at most 0.10 eV, in 174 cases, with two more k-points each way in rev-vdW-DF2. Lone atoms' formation energies then moved by a mean 0.01 eV (1% of their mean size) and at most 0.14 eV, in 171 cases. The Bader charges' grid wasn't tested.", "Our DFT code, a second code with its own datasets, differed on the energies between states and tops by a mean 0.02 eV (1% of their mean size) and at most 0.14 eV, in 122 cases, and in r²SCAN+rVV10 by a mean 0.02 eV (1% of their mean size) and at most 0.15 eV, in 122 cases. It didn't repeat the formation energies.", "On lattice sites, a larger slab moved those differences in rev-vdW-DF2 by a mean 0.11 eV (13% of their mean size) and at most 0.53 eV, in 18 cases, and the formation energies by a mean 0.09 eV (5% of their mean size) and at most 0.59 eV, in 20 cases.", "Between the atoms, a larger slab moved those differences in rev-vdW-DF2 by a mean 0.08 eV (4% of their mean size) and at most 0.37 eV, in 9 cases, and the formation energies by a mean 0.05 eV (4% of their mean size) and at most 0.20 eV, in 9 cases.", "With three times the starts, on the same potential, 1 of 119 states and 1 of 15 tops were new or over 0.05 eV lower."], "sites": [{"site_under_the_outermost_atoms_Å": 0.0, "the_guest_lies": "in the site", "formation_energy_eV": {"rev-vdW-DF2": -0.55, "RPBE": -0.5, "BEEF-vdW": -0.57, "r²SCAN+rVV10": -0.52, "range": "0.07 eV, 13% of their mean size", "signs": "agree"}, "energy_over_that_at_4.4_Å_eV": {"rev-vdW-DF2": -1.07, "RPBE": -1.03, "BEEF-vdW": -1.1, "r²SCAN+rVV10": -1.03, "range": "0.07 eV, 7% of their mean size", "signs": "agree"}, "in_rev-vdW-DF2": {"move_off_the_site_Å": 0.21, "height_over_the_clean_face's_outermost_atoms_Å": 0.21, "nearest_neighbours_Å": {"Mo": [2.81, 2.81, 2.81, 2.81, 2.85, 2.85, 3.1, 3.1, 3.2, 3.2]}, "bader_charge_e": -0.19, "largest_move_of_a_film_atom_Å": 0.09, "it_and_its_neighbours_Å": "Zn 0.00 0.00 0.21; Mo -0.03 -2.80 -0.03; Mo -2.63 -0.96 -0.03; Mo 2.63 0.96 -0.03; Mo 0.03 2.80 -0.03; Mo -1.29 0.92 -2.16; Mo 1.30 -0.91 -2.15; Mo 2.53 -1.79 0.01; Mo -2.53 1.79 0.01; Mo -1.27 -1.79 -2.11; Mo 1.27 1.79 -2.11"}}, {"site_under_the_outermost_atoms_Å": 2.1, "the_guest_lies": "in the site", "formation_energy_eV": {"rev-vdW-DF2": 0.65, "RPBE": 0.67, "BEEF-vdW": 0.65, "r²SCAN+rVV10": 0.64, "range": "0.03 eV, 5% of their mean size", "signs": "agree"}, "energy_over_that_at_4.4_Å_eV": {"rev-vdW-DF2": 0.13, "RPBE": 0.14, "BEEF-vdW": 0.13, "r²SCAN+rVV10": 0.13, "range": "0.01 eV, 8% of their mean size", "signs": "agree"}, "in_rev-vdW-DF2": {"move_off_the_site_Å": 0.02, "height_over_the_clean_face's_outermost_atoms_Å": -2.15, "nearest_neighbours_Å": {"Mo": [2.75, 2.75, 2.75, 2.75, 2.75, 2.75, 2.75, 2.75, 2.99, 2.99, 3.11, 3.11, 3.12, 3.12]}, "bader_charge_e": -0.1, "largest_move_of_a_film_atom_Å": 0.11, "it_and_its_neighbours_Å": "Zn 0.00 0.00 -2.15; Mo -1.36 0.96 0.04; Mo 1.36 -0.96 0.04; Mo -1.30 0.92 -4.40; Mo 1.30 -0.92 -4.40; Mo -2.59 -0.93 -2.13; Mo -0.01 -2.75 -2.13; Mo 0.01 2.75 -2.13; Mo 2.59 0.93 -2.13; Mo 1.26 1.78 -0.09; Mo -1.26 -1.78 -0.09; Mo -1.27 -1.80 -4.35; Mo 1.27 1.80 -4.35; Mo -2.55 1.80 -2.13; Mo 2.55 -1.80 -2.13"}}, {"site_under_the_outermost_atoms_Å": 4.4, "the_guest_lies": "in the site", "formation_energy_eV": {"rev-vdW-DF2": 0.52, "RPBE": 0.54, "BEEF-vdW": 0.53, "r²SCAN+rVV10": 0.51, "range": "0.03 eV, 6% of their mean size", "signs": "agree"}, "in_rev-vdW-DF2": {"move_off_the_site_Å": 0.03, "height_over_the_clean_face's_outermost_atoms_Å": -4.4, "nearest_neighbours_Å": {"Mo": [2.74, 2.74, 2.76, 2.76, 2.76, 2.76, 2.77, 2.78, 3.09, 3.09, 3.12, 3.12, 3.13, 3.13]}, "bader_charge_e": -0.13, "largest_move_of_a_film_atom_Å": 0.06, "it_and_its_neighbours_Å": "Zn 0.00 0.00 -4.40; Mo 1.31 -0.92 -6.63; Mo -1.31 0.92 -6.63; Mo -2.60 -0.93 -4.38; Mo -0.01 -2.76 -4.38; Mo 0.01 2.76 -4.38; Mo 2.60 0.93 -4.38; Mo -1.30 0.92 -2.13; Mo 1.30 -0.92 -2.13; Mo 1.27 1.79 -6.57; Mo -1.27 -1.79 -6.57; Mo -2.55 1.80 -4.38; Mo 2.55 -1.80 -4.38; Mo -1.27 -1.80 -2.18; Mo 1.27 1.80 -2.18"}}], "run_times": ["rev-vdW-DF2 single points on a crystal at several volumes in VASP, 2 runs (1 to 2 atoms): 353 to 471 s each on 16 vCPUs (AMD EPYC).", "RPBE single points on a crystal at several volumes in VASP, 2 runs (1 to 2 atoms): 25 to 47 s each on 16 vCPUs (AMD EPYC).", "BEEF-vdW single points on a crystal at several volumes in VASP, 2 runs (1 to 2 atoms): 263 to 420 s each on 16 vCPUs (AMD EPYC, Intel Xeon).", "r²SCAN+rVV10 single points on a crystal at several volumes in VASP, 2 runs (1 to 2 atoms): 94 to 166 s each on 16 vCPUs (AMD EPYC).", "a search with the learned potential PET-MAD, 4 runs (48 atoms): 31 to 72 s each on 16 vCPUs (AMD EPYC, Intel Xeon).", "rev-vdW-DF2 relaxation of a slab in VASP, with the learned potential PET-MAD choosing the steps, 5 runs (48 atoms): 712 to 981 s each on 16 vCPUs (AMD EPYC, Intel Xeon).", "rev-vdW-DF2 single point on a slab in VASP, with Bader's charges by critic2, 4 runs (48 atoms): 712 to 1,016 s each on 16 vCPUs (AMD EPYC, Intel Xeon).", "RPBE, BEEF-vdW and r²SCAN+rVV10 single points on a slab in VASP, 4 runs (48 atoms): 4,263 to 6,573 s each on 16 vCPUs (AMD EPYC).", "rev-vdW-DF2 test for spin in VASP, 4 runs (48 atoms): 1,135 to 2,108 s each on 16 vCPUs (AMD EPYC)."]}